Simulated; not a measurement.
{"molecule": "HfCl2Br", "what": "How bromodichlorohafnium ionises, takes up an electron and breaks into ions, in the gas", "formula": "BrCl2Hf", "about": "Each species is calculated as one molecule in vacuum, in its lowest form found. Molecules are chosen to fill series, and some have never been made.", "series": ["The ions of MCl2Br, in the gas", "The ions of HfBrX2, in the gas", "The ions of HfCl2X, in the gas", "The ions of HfClₙBr, in the gas", "The ions of HfCl₃₋ₙBrₙ, in the gas", "The ions of HfCl2Brₙ, in the gas", "Ions by the loss of Cl from MCl2Br, in the gas", "Ions by the loss of X from HfBrX2, in the gas", "Ions by the loss of Cl from HfCl2X, in the gas", "Ions by the loss of Cl from HfClₙBr, in the gas", "Ions by the loss of Cl from HfCl₃₋ₙBrₙ, in the gas", "Ions by the loss of Cl from HfCl2Brₙ, in the gas", "Ions by the loss of Br from MCl2Br, in the gas", "Ions by the loss of Br from HfBrX2, in the gas", "Ions by the loss of X from HfCl2X, in the gas", "Ions by the loss of Br from HfClₙBr, in the gas", "Ions by the loss of Br from HfCl₃₋ₙBrₙ, in the gas"], "method": {"program": "PySCF 2.15.1, with density fitting. Our own code converges most of its orbitals, by direct minimisation, moves the atoms, and does some of its sums in a faster order.", "structures": "Relaxed in ωB97X-D3(BJ) and def2-TZVP (def2-SVP on C and H past 12 atoms), with core potentials beyond Kr, and with diffuse s and p functions for an anion. Differences of its forces gave the harmonic vibrations. Hirshfeld's charges and spins rest on spherical, spin-restricted Hartree–Fock atoms in their ground configurations, with fractional fillings.", "search": "A neutral's shapes, conformers and spins were searched with the learned potential OrbMol-v2, and then with DFT. Each ion was relaxed in its likely spins, first in def2-SVP, from the neutral's structure, from forms that the potential proposed and, with up to 8 atoms, from stretched and bent ones. It's the lowest form that any start reached, even if its bonds changed. Other isomers weren't searched for, and may lie lower.", "energies": "Differences of single points on those structures, with all electrons and scalar relativity (X2C), in x2c-TZVPPall with diffuse s, p and d functions (on H, x2c-TZVPall with a diffuse s). Each electronic state is the lowest found in ωB97X-D3(BJ), and the other methods start from it. Open shells are unrestricted, and so is a singlet where that was found to lower it. The main method is ωB97M-V, whose VV10 term is added after convergence, and B2GP-PLYP is a double hybrid. Each species has the spin that is lowest in ωB97M-V, unless all three other functionals put another lower. PBE0, and r²SCAN more so, tend to spread a hole or an extra electron too widely, which makes such ions too stable. An anion counts only if it holds its electron, in ωB97M-V and at its own structure, since the energy of one that doesn't depends on the basis.", "CCSD(T)": "On BHandHLYP's determinant of the same state, in x2c-QZVPPall with diffuse s to f functions (on H, x2c-TZVPPall with diffuse s and p). The empty orbitals are cut to the natural ones with fillings over about 10⁻⁴, and MP2 adds the rest. The valence is correlated, with the outer core of groups 1 to 12 and the filled d shell of groups 13 and 14. It isn't extrapolated to a complete basis.", "shared_terms": "Every method's value includes the same spin–orbit shift, from two-component X2C with Boettger's screening, in a split-valence basis, with 30% exact and 70% non-collinear Slater exchange, whose spin part is scaled where a transition metal's spin would otherwise change. In tests that scaling itself lowered a state by up to 0.14 eV (2% of an ionisation energy), and which states had it isn't recorded. The shift can also miss much of a degenerate level's lowering, which matters most in small radicals of heavy metals. Adiabatic values and thresholds are for 0 K, with the same unscaled zero-point energies. Vertical ones have none. An affinity is positive where the anion lies below the neutral.", "neutrals_whose_search_was_refined_in_PBE0-D3(BJ)_in_dft": ["HfCl2Br", "HfCl2"]}, "checks_against_measurements": ["On 24 measured vertical ionisation energies of transition metals' compounds (d⁰ and d¹⁰ halides and oxides, metallocenes and two carbonyls), ωB97M-V is off by a mean of 0.22 eV (2.3%), which passes the limit of 5% that was set beforehand, as do its trends. It had no case like this one, so this counts as unchecked.", "On 23 measured adiabatic ionisation energies of transition metals' compounds (small oxides, carbonyls, Cp compounds and three monofluorides), ωB97M-V is off by a mean of 0.22 eV (2.9%), which passes the limit of 5% that was set beforehand, as do its trends. It had no case like this one, so this counts as unchecked.", "On 36 measured adiabatic electron affinities of transition metals' compounds (mostly oxides and carbonyls, with only two halides), ωB97M-V is off by a mean of 0.20 eV (9.8%), which passes the limit of 12% that was set beforehand, as do its trends. It had no case like this one, so this counts as unchecked.", "On 14 measured vertical detachment energies (two thirds of them of metal halides' closed-shell anions), ωB97M-V is off by a mean of 0.13 eV (2.7%), but that is too few to judge. It gave no value for 1 more. Its mean signed error is -2.0%, and its largest is 0.22 eV. Its differences between related molecules are 17% off, and 5 of the 5 that are clearly not zero have the right sign. The other methods' mean errors are PBE0-D3(BJ) 11.1% on 14, r²SCAN-D4 15.0% on 14, B2GP-PLYP-D3(BJ) 5.4% on 14, CCSD(T) 1.2% on 14.", "On 16 measured thresholds of dissociative ionisation (of halomethanes, three hydrides and three carbonyls), ωB97M-V is off by a mean of 0.25 eV (2.1%), which passes the limit of 3% that was set beforehand, as do its trends. It had no case like this one, so this counts as unchecked.", "Vertical affinities and the other thresholds have no check of their own."], "check_of_the_search": "120 of these molecules, of up to 25 atoms, were drawn at random and calculated again from other starts, with twice the search. Of 63 main-group ones, 59 kept their ionisation energies and adiabatic affinity within 0.05 eV (about 0.5% of an ionisation energy), and in 1 a value changed by over 0.2 eV or only one search found the ion. Of 57 with a transition metal, 54 kept their ionisation energies and adiabatic affinity within 0.05 eV (about 0.5% of an ionisation energy), and in none a value changed by over 0.2 eV or only one search found the ion.", "check_in_a_second_code": "Psi4 1.11 repeated ωB97M-V's single points for 56 small molecules drawn at random, from its own first guess and with no search for the electronic state. Of 99 adiabatic ionisation energies and affinities, 88 agree within 0.02 eV (about 0.2% of an ionisation energy, or 1% of an affinity), and 9 differ by over 0.1 eV. In 8 of those Psi4's total energies are the higher, as they would be if it stopped in a higher state. The median difference is 0.3 meV. ", "doubts": ["Some of these results are doubtful; see the notes after them."], "ionisation": {"vertical_ionisation_energy": {"eV": {"ωB97M-V": 7.97, "PBE0-D3(BJ)": 7.97, "r²SCAN-D4": 8.01, "B2GP-PLYP-D3(BJ)": 7.91, "CCSD(T)": 7.93}, "agreement": "They agree on its sign, and span 0.10 eV (1% of ωB97M-V's).", "of_which_eV": {"spin–orbit": 0.01}}, "adiabatic_ionisation_energy": {"eV": {"ωB97M-V": 7.72, "PBE0-D3(BJ)": 7.68, "r²SCAN-D4": 7.71, "B2GP-PLYP-D3(BJ)": 7.67, "CCSD(T)": 7.73}, "agreement": "They agree on its sign, and span 0.06 eV (1% of ωB97M-V's).", "of_which_eV": {"zero-point": 0.01, "spin–orbit": -0.02}}, "the_ion's_relaxation_from_the_neutral's_structure_in_ωB97M-V_eV": -0.23, "the_orbital_that_is_emptied_in_ωB97M-V": {"percent_on": {"Hf 5d": 63, "Hf 6s": 29, "beyond the free atoms' filled and partly filled shells": 8}, "rms_radius_Å": 1.6, "without_that_electron_it_is_a": "singlet"}}, "attachment": {"vertical_electron_affinity": {"eV": {"ωB97M-V": 1.32, "PBE0-D3(BJ)": 1.2, "r²SCAN-D4": 1.11, "B2GP-PLYP-D3(BJ)": 1.32, "CCSD(T)": 1.41}, "agreement": "They agree on its sign, and span 0.30 eV (23% of ωB97M-V's).", "of_which_eV": {"spin–orbit": 0.02}}, "adiabatic_electron_affinity": {"eV": {"ωB97M-V": 1.35, "PBE0-D3(BJ)": 1.21, "r²SCAN-D4": 1.12, "B2GP-PLYP-D3(BJ)": 1.34, "CCSD(T)": 1.46}, "agreement": "They agree on its sign, and span 0.34 eV (25% of ωB97M-V's).", "of_which_eV": {"zero-point": 0.01, "spin–orbit": 0.02}}, "anion's_vertical_detachment_energy": {"eV": {"ωB97M-V": 1.46, "PBE0-D3(BJ)": 1.33, "r²SCAN-D4": 1.24, "B2GP-PLYP-D3(BJ)": 1.44, "CCSD(T)": 1.54}, "agreement": "They agree on its sign, and span 0.30 eV (21% of ωB97M-V's).", "of_which_eV": {"spin–orbit": 0.02}}, "the_ion's_relaxation_from_the_neutral's_structure_in_ωB97M-V_eV": -0.03, "the_extra_electron's_orbital_in_the_relaxed_anion_in_ωB97M-V": {"percent_on": {"Hf 5d": 53, "Hf 6s": 40, "beyond the free atoms' filled and partly filled shells": 6}, "rms_radius_Å": 2.0, "without_that_electron_it_is_a": "doublet"}}, "breaking": {"a_threshold_is": "The least energy that an electron has to bring, for two parts at rest in their lowest forms. An ion can appear later than that, since no barrier or rate of breaking is calculated, and attachment happens only at the molecule's resonances, which aren't calculated either. A negative threshold means that the step gives out energy. To break a bond into neutrals or an ion pair, an electron usually has to excite the molecule first, which can take several eV more than the energy given. Only the breaks that are listed were calculated, and another, such as one within a ligand or the loss of H2 or HX, may need less.", "breaks": [{"parts": [{"species": "HfClBr", "name": "bromochlorohafnium", "spins": {"HfClBr": "singlet", "HfClBr⁺": "doublet", "HfClBr⁻": "doublet"}, "in_ωB97M-V_eV": {"adiabatic ionisation energy": 7.62, "adiabatic electron affinity": 1.3}}, {"species": "Cl", "name": "chlorine atom", "spins": {"Cl": "doublet", "Cl⁺": "triplet", "Cl⁻": "singlet"}, "in_ωB97M-V_eV": {"adiabatic ionisation energy": 12.99, "adiabatic electron affinity": 3.59}}], "thresholds": [{"bond dissociation energy at 0 K": "HfCl2Br → HfClBr + Cl", "eV": {"ωB97M-V": 5.04, "PBE0-D3(BJ)": 5.23, "r²SCAN-D4": 5.41, "B2GP-PLYP-D3(BJ)": 5.21, "CCSD(T)": 5.1}, "agreement": "They agree on its sign, and span 0.37 eV (7% of ωB97M-V's).", "of_which_eV": {"zero-point": -0.04, "spin–orbit": -0.09}}, {"dissociative ionisation": "e⁻ + HfCl2Br → HfClBr⁺ + Cl + 2 e⁻", "eV": {"ωB97M-V": 12.66, "PBE0-D3(BJ)": 12.58, "r²SCAN-D4": 12.7, "B2GP-PLYP-D3(BJ)": 12.6, "CCSD(T)": 12.66}, "agreement": "They agree on its sign, and span 0.12 eV (1% of ωB97M-V's).", "of_which_eV": {"zero-point": -0.02, "spin–orbit": -0.05}, "dissociation_energy_of_HfCl2Br⁺_into_these_in_ωB97M-V_eV": 4.94}, {"dissociative ionisation": "e⁻ + HfCl2Br → HfClBr + Cl⁺ + 2 e⁻", "eV": {"ωB97M-V": 18.03, "PBE0-D3(BJ)": 18.21, "r²SCAN-D4": 18.44, "B2GP-PLYP-D3(BJ)": 18.09, "CCSD(T)": 18.0}, "agreement": "They agree on its sign, and span 0.44 eV (2% of ωB97M-V's).", "of_which_eV": {"zero-point": -0.04, "spin–orbit": -0.06}, "dissociation_energy_of_HfCl2Br⁺_into_these_in_ωB97M-V_eV": 10.31}, {"dissociative attachment": "e⁻ + HfCl2Br → HfClBr⁻ + Cl", "eV": {"ωB97M-V": 3.74, "PBE0-D3(BJ)": 3.92, "r²SCAN-D4": 4.14, "B2GP-PLYP-D3(BJ)": 3.81, "CCSD(T)": 3.71}, "agreement": "They agree on its sign, and span 0.43 eV (11% of ωB97M-V's).", "of_which_eV": {"zero-point": -0.04, "spin–orbit": -0.13}, "dissociation_energy_of_HfCl2Br⁻_into_these_in_ωB97M-V_eV": 5.1}, {"dissociative attachment": "e⁻ + HfCl2Br → HfClBr + Cl⁻", "eV": {"ωB97M-V": 1.46, "PBE0-D3(BJ)": 1.71, "r²SCAN-D4": 1.84, "B2GP-PLYP-D3(BJ)": 1.7, "CCSD(T)": 1.58}, "agreement": "They agree on its sign, and span 0.38 eV (26% of ωB97M-V's).", "of_which_eV": {"zero-point": -0.04, "spin–orbit": -0.05}, "dissociation_energy_of_HfCl2Br⁻_into_these_in_ωB97M-V_eV": 2.81}, {"ion pair": "e⁻ + HfCl2Br → HfClBr⁺ + Cl⁻ + e⁻", "eV": {"ωB97M-V": 9.08, "PBE0-D3(BJ)": 9.06, "r²SCAN-D4": 9.13, "B2GP-PLYP-D3(BJ)": 9.09, "CCSD(T)": 9.14}, "agreement": "They agree on its sign, and span 0.08 eV (1% of ωB97M-V's).", "of_which_eV": {"zero-point": -0.02, "spin–orbit": -0.01}}]}, {"parts": [{"species": "HfCl2", "name": "hafnium dichloride", "spins": {"HfCl2": "singlet", "HfCl2⁺": "doublet", "HfCl2⁻": "doublet"}, "in_ωB97M-V_eV": {"adiabatic ionisation energy": 7.66, "adiabatic electron affinity": 1.25}}, {"species": "Br", "name": "bromine atom", "spins": {"Br": "doublet", "Br⁺": "triplet", "Br⁻": "singlet"}, "in_ωB97M-V_eV": {"adiabatic ionisation energy": 11.71, "adiabatic electron affinity": 3.23}}], "thresholds": [{"bond dissociation energy at 0 K": "HfCl2Br → HfCl2 + Br", "eV": {"ωB97M-V": 4.27, "PBE0-D3(BJ)": 4.57, "r²SCAN-D4": 4.75, "B2GP-PLYP-D3(BJ)": 4.56, "CCSD(T)": 4.41}, "agreement": "They agree on its sign, and span 0.48 eV (11% of ωB97M-V's).", "of_which_eV": {"zero-point": -0.03, "spin–orbit": -0.19}}, {"dissociative ionisation": "e⁻ + HfCl2Br → HfCl2⁺ + Br + 2 e⁻", "eV": {"ωB97M-V": 11.94, "PBE0-D3(BJ)": 11.97, "r²SCAN-D4": 12.1, "B2GP-PLYP-D3(BJ)": 12.03, "CCSD(T)": 12.02}, "agreement": "They agree on its sign, and span 0.16 eV (1% of ωB97M-V's).", "of_which_eV": {"zero-point": -0.01, "spin–orbit": -0.15}, "dissociation_energy_of_HfCl2Br⁺_into_these_in_ωB97M-V_eV": 4.22}, {"dissociative ionisation": "e⁻ + HfCl2Br → HfCl2 + Br⁺ + 2 e⁻", "eV": {"ωB97M-V": 15.98, "PBE0-D3(BJ)": 16.32, "r²SCAN-D4": 16.56, "B2GP-PLYP-D3(BJ)": 16.24, "CCSD(T)": 16.08}, "agreement": "They agree on its sign, and span 0.58 eV (4% of ωB97M-V's).", "of_which_eV": {"zero-point": -0.03, "spin–orbit": -0.24}, "dissociation_energy_of_HfCl2Br⁺_into_these_in_ωB97M-V_eV": 8.26}, {"dissociative attachment": "e⁻ + HfCl2Br → HfCl2⁻ + Br", "eV": {"ωB97M-V": 3.02, "PBE0-D3(BJ)": 3.29, "r²SCAN-D4": 3.51, "B2GP-PLYP-D3(BJ)": 3.21, "CCSD(T)": 3.06}, "agreement": "They agree on its sign, and span 0.49 eV (16% of ωB97M-V's).", "of_which_eV": {"zero-point": -0.03, "spin–orbit": -0.24}, "dissociation_energy_of_HfCl2Br⁻_into_these_in_ωB97M-V_eV": 4.37}, {"dissociative attachment": "e⁻ + HfCl2Br → HfCl2 + Br⁻", "eV": {"ωB97M-V": 1.04, "PBE0-D3(BJ)": 1.31, "r²SCAN-D4": 1.42, "B2GP-PLYP-D3(BJ)": 1.33, "CCSD(T)": 1.15}, "agreement": "They agree on its sign, and span 0.38 eV (37% of ωB97M-V's).", "of_which_eV": {"zero-point": -0.03, "spin–orbit": -0.03}, "dissociation_energy_of_HfCl2Br⁻_into_these_in_ωB97M-V_eV": 2.4}, {"ion pair": "e⁻ + HfCl2Br → HfCl2⁺ + Br⁻ + e⁻", "eV": {"ωB97M-V": 8.71, "PBE0-D3(BJ)": 8.71, "r²SCAN-D4": 8.77, "B2GP-PLYP-D3(BJ)": 8.79, "CCSD(T)": 8.76}, "agreement": "They agree on its sign, and span 0.08 eV (1% of ωB97M-V's).", "of_which_eV": {"zero-point": -0.01, "spin–orbit": 0.01}}]}], "notes": ["In ωB97M-V the lowest dissociative ionisation here is e⁻ + HfCl2Br → HfCl2⁺ + Br + 2 e⁻, at 11.94 eV. It's the lowest in the other methods too.", "In ωB97M-V the lowest dissociative attachment here is e⁻ + HfCl2Br → HfCl2 + Br⁻, at 1.04 eV. It's the lowest in the other methods too."]}, "structures": [{"species": "HfCl2Br", "spin": "doublet", "⟨S²⟩_in_ωB97M-V": 0.75, "in_ωB97X-D3(BJ)": {"parts": [{"part": "Hf", "count": 1, "Hirshfeld_charge_e": 0.54, "Hirshfeld_spin": 0.95}, {"part": "Cl", "count": 2, "distances_Å": {"Hf–Cl": 2.324}, "Hirshfeld_charge_e": -0.19, "Hirshfeld_spin": 0.02}, {"part": "Br", "count": 1, "distances_Å": {"Hf–Br": 2.471}, "Hirshfeld_charge_e": -0.17, "Hirshfeld_spin": 0.02}], "angles_degrees": {"Br–Hf–Cl": [120], "Cl–Hf–Cl": [120]}, "zero_point_energy_eV": 0.077, "harmonic_wavenumbers_cm⁻¹": "47 69 84 266 384 395", "atoms_Å": "Hf 0.000 0.000 0.000; Cl -0.441 1.131 -1.982; Cl -1.666 -0.178 1.611; Br 2.225 -1.003 0.388"}}, {"species": "HfCl2Br⁺", "spin": "singlet", "spins_relaxed": ["singlet", "triplet"], "starts_relaxed": {"by the learned potential": 24, "by DFT": 9}, "in_ωB97X-D3(BJ)": {"parts": [{"part": "Hf", "count": 1, "Hirshfeld_charge_e": 1.03}, {"part": "Cl", "count": 2, "distances_Å": {"Hf–Cl": 2.255}, "Hirshfeld_charge_e": -0.03}, {"part": "Br", "count": 1, "distances_Å": {"Hf–Br": 2.394}, "Hirshfeld_charge_e": 0.03}], "angles_degrees": {"Br–Hf–Cl": [111], "Cl–Hf–Cl": [111]}, "zero_point_energy_eV": 0.091, "harmonic_wavenumbers_cm⁻¹": "67 89 106 313 446 452", "atoms_Å": "Hf 0.000 0.000 0.000; Cl -0.196 1.639 -1.536; Cl -1.296 0.403 1.800; Br 2.286 -0.322 0.633"}}, {"species": "HfCl2Br⁻", "spin": "singlet", "spins_relaxed": ["singlet", "triplet"], "electronic_energies_of_other_low_spins_over_this_one_eV": {"triplet": {"ωB97M-V": 0.48, "PBE0-D3(BJ)": 0.29, "r²SCAN-D4": 0.21, "B2GP-PLYP-D3(BJ)": 0.53}}, "starts_relaxed": {"by the learned potential": 40, "by DFT": 16}, "in_ωB97X-D3(BJ)": {"parts": [{"part": "Hf", "count": 1, "Hirshfeld_charge_e": -0.04}, {"part": "Cl", "count": 2, "distances_Å": {"Hf–Cl": 2.379}, "Hirshfeld_charge_e": -0.32}, {"part": "Br", "count": 1, "distances_Å": {"Hf–Br": 2.533}, "Hirshfeld_charge_e": -0.33}], "angles_degrees": {"Br–Hf–Cl": [121], "Cl–Hf–Cl": [118]}, "zero_point_energy_eV": 0.064, "harmonic_wavenumbers_cm⁻¹": "37 52 67 220 324 329", "atoms_Å": "Hf 0.000 0.000 0.000; Cl -0.135 -1.734 -1.623; Cl -2.024 0.849 0.916; Br 2.244 0.922 0.731"}}], "notes_on_the_results": {"doubts": ["In ωB97M-V, HfClBr is a mixture of spins (⟨S²⟩ is 0.17, against 0.00 for a pure singlet), and no energy is corrected for that.", "In the reference determinant of CCSD(T), HfCl2 is a mixture of spins (⟨S²⟩ is 0.51, against 0.00 for a pure singlet), which makes CCSD(T) and B2GP-PLYP-D3(BJ) less sure."]}, "run_times": ["ωB97X-D3(BJ) relaxations of a neutral species, with its vibrations, and its single points in four functionals and with spin–orbit coupling, and its ions at that structure, its Hartree–Fock orbitals and its dipole in small fields, in PySCF (4 atoms): 387 s on 8 vCPUs (AMD EPYC).", "CCSD(T) in a quadruple-zeta basis, in PySCF, 6 runs (4 atoms): 193 to 515 s each on 16 vCPUs (AMD EPYC, Intel Xeon).", "search over the ions' shapes, conformers and spins, with the learned potential OrbMol-v2, 3 runs (3 to 4 atoms): 16 to 21 s each on 4 vCPUs (AMD EPYC).", "ωB97X-D3(BJ) relaxations of a cation, with its vibrations, and its single points in four functionals and with spin–orbit coupling, in PySCF (4 atoms): 447 s on 8 vCPUs (AMD EPYC).", "ωB97X-D3(BJ) relaxations of an anion, with its vibrations, and its single points in four functionals and with spin–orbit coupling, in PySCF (4 atoms): 814 s on 8 vCPUs (AMD EPYC).", "search over shapes, conformers and spins, with the learned potential OrbMol-v2 (3 atoms): 12 s on 4 vCPUs (AMD EPYC).", "ωB97X-D3(BJ) relaxations of a neutral species, with its vibrations, and its single points in four functionals and with spin–orbit coupling, and its ions at that structure, its Hartree–Fock orbitals and its dipole in small fields, in PySCF, 4 runs (1 to 3 atoms): 18 to 886 s each on 4 vCPUs (AMD EPYC).", "CCSD(T) in a quadruple-zeta basis, in PySCF, 6 runs (3 atoms): 160 to 742 s each on 8 vCPUs (AMD EPYC, Intel Xeon).", "ωB97X-D3(BJ) relaxations of a cation, with its vibrations, and its single points in four functionals and with spin–orbit coupling, in PySCF, 4 runs (1 to 3 atoms): 14 to 413 s each on 4 vCPUs (AMD EPYC).", "ωB97X-D3(BJ) relaxations of an anion, with its vibrations, and its single points in four functionals and with spin–orbit coupling, in PySCF, 4 runs (1 to 3 atoms): 13 to 623 s each on 4 vCPUs (AMD EPYC).", "CCSD(T) in a quadruple-zeta basis, in PySCF, 6 runs (1 atoms): 6 to 16 s each on 4 vCPUs (AMD EPYC)."]}